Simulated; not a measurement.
{"formula": "LaMnS3", "space_group": "Pnma", "property": "plasma frequency and Fermi velocity", "method": {"name": "r²SCAN", "program": "The DFT code and BoltzTraP2 26.3.1", "known_error": "In our tests on 28 metals, its plasma frequencies missed the measured ones by 13% in the median and were mostly too high, most of all in the magnets Fe and FeSn, at 1.7 and 2.6 times the measured."}, "notes": ["BoltzTraP2 interpolated the bands from 243 irreducible k-points. The sums over the Fermi surface are at 300 K, without spin–orbit coupling. The plasma frequency is Drude's, unscreened. All electrons are taken to have one mean free path λ, which isn't calculated. Correlations that make electrons heavier are left out.", "These are the figures of the magnetic order that is given, and can change much with that order.", "The remaining notes are on the crystal's structure and ground state.", "r²SCAN can give a metal moments that are too large, or that the real one lacks, and can choose the wrong order."], "caution": "Some of these results are doubtful; see the notes after them.", "values": {"plasma_frequency_eV": 0.62, "rms_fermi_velocity_1e5_m_per_s": 1.79, "resistivity_times_mean_free_path_1e-16_ohm_m2": 245, "lowest_plasma_frequency_eV": 0.48, "highest_plasma_frequency_eV": 0.7, "resistivity_times_mean_free_path_along_best_axis_1e-16_ohm_m2": 187, "resistivity_times_mean_free_path_along_worst_axis_1e-16_ohm_m2": 496}, "structure": {"cell": {"a": 7.936, "b": 3.928, "c": 13.03}, "sites": [["La", "4c", 0.0804, 0.25, 0.1676], ["Mn", "4c", 0.3482, 0.25, 0.947], ["S", "4c", 0.2074, 0.25, 0.7897], ["S", "4c", 0.3387, 0.25, 0.5089], ["S", "4c", 0.4736, 0.25, 0.1077]], "relaxed_in": "r²SCAN", "starting_structure": "a calculated one from the Open Quantum Materials Database"}, "ground_state": {"method": "r²SCAN", "program": "dft", "energy_above_hull_meV_per_atom": 40, "magnetic_order": "antiferromagnetic"}, "notes_on_the_results": {"notes": ["The plasma frequency is 0.70 eV along a, 0.65 along b and 0.48 along c, with a root mean square of 0.62. On their own k-mesh, these sums have 0.093 states per eV and atom at the Fermi level.", "The resistivity times λ is 187 × 10⁻¹⁶ Ω m² along a, 205 along b and 496 along c, with a harmonic mean of 245.", "In this method it has few carriers, whose number rests on a slight overlap of the bands, so these figures are only rough.", "The remaining notes are on the crystal's structure and ground state.", "Against the structure on which the magnetic orders were first compared, the lowest one's relaxation shifts atoms by up to 0.05 Å.", "The ground state's bands, in r²SCAN, touch or overlap only slightly, and that functional can close a real gap."]}, "run_times": {"this_property": ["r²SCAN single point with band energies, 5 runs (20 atoms, 224 k-points, spin-polarised): from 76 s (bands at 42 k-points) to 2.7 min (bands at 320 k-points) on 16 vCPUs (AMD EPYC), summing to 11 min.", "BoltzTraP2, band interpolation and Boltzmann transport, 3 runs (20 atoms, 12 bands): from 4 s (42 irreducible k-points) to 5 s (243 irreducible k-points) on 4 vCPUs (AMD EPYC), summing to 13 s.", "Together these used 2.8 vCPU-hours."]}}